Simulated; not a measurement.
{"formula": "SnSb4Te7", "space_group": "P-3m1", "property": "Mössbauer parameters", "of": {"nucleus": "119Sn"}, "method": {"name": "r²SCAN+rVV10", "program": "dft", "known_error": "In our tests its isomer shifts missed 27 measured ones by 0.12 mm/s on average, and its splittings were typically a quarter off, and too large for tin(II)."}, "notes": ["The parameters are for atoms at rest. Velocities are for the γ ray of 23.87 keV. The splitting has the sign of eQVzz, for the excited level's tabulated quadrupole moment Q of −132 mb (Stone, IAEA, INDC(NDS)-0833, 2021).", "The isomer shift is against CaSnO₃ or SnO₂, from the density at the nucleus by a straight line that is fitted to the measured shifts of 27 sites. How well it ranks similar crystals hasn't been tested.", "Spin–orbit coupling is left out, which can move the gradients at and beside Sn, Sb and Te. In our tests it moved some heavy elements' by next to nothing, and Bi's in Bi₂Se₃ by over half.", "The remaining notes are on the crystal's structure and ground state.", "The ground state's two gaps alone don't show whether spin–orbit coupling has inverted the bands.", "Without spin–orbit coupling, a narrow gap in r²SCAN+rVV10 of a compound of Sb, Te, Hg or Tl can be too wide as well as too narrow.", "With spin–orbit coupling a gap in r²SCAN+rVV10 is usually too narrow, unless the bands are inverted, so it needn't be nearer the real one than the gap without."], "caution": "The crystal's structure or ground state is in some doubt; see the notes after the results.", "values": {"sites": {"Sn": {"isomer_shift_mm_per_s": 3.43, "quadrupole_splitting_mm_per_s": -0.03, "Vzz_1e21_V_per_m2": 0.35, "asymmetry": 0, "Vzz_axis": "along c"}}}, "structure": {"cell": {"a": 4.316, "c": 24.254}, "sites": [["Sn", "1a", 0, 0, 0], ["Sb", "2d", "1/3", "2/3", 0.1598], ["Sb", "2d", "1/3", "2/3", 0.4191], ["Te", "1b", 0, 0, 0.5], ["Te", "2c", 0, 0, 0.2286], ["Te", "2d", "1/3", "2/3", 0.6505], ["Te", "2d", "1/3", "2/3", 0.9221]], "relaxed_in": "r²SCAN+rVV10", "starting_structure": "a calculated one from the Alexandria database"}, "ground_state": {"method": "r²SCAN+rVV10", "program": "dft", "energy_above_hull_meV_per_atom": 0, "magnetic_order": "none"}, "notes_on_the_results": {"notes": ["By Löwdin's projections, Sn's valence shell holds 1.86 s and 2.01 p electrons, of which the p orbital along the axis of Vzz holds 0.67 electrons, and the two across it 0.67 each on average. These counts move charge from anions to cations, so they compare only between sites with like neighbours, and to about 0.03 electron. In our tests an imbalance of under 0.2 electron followed the gradient poorly. In a few test crystals an s electron was worth about +3.6 mm/s of shift, and a p electron −0.4.", "The remaining notes are on the crystal's structure and ground state.", "Learned potentials relaxed some other structures of this formula and put them higher, and DFT didn't calculate them, so one may still be lower."]}, "run_times": {"this_property": ["r²SCAN+rVV10 single point with electric field gradients (12 atoms, 144 k-points): 30 s on 4 vCPUs (AMD EPYC).", "r²SCAN+rVV10 single point (12 atoms, 144 k-points): 34 s on 4 vCPUs (AMD EPYC).", "Together these used 4.3 vCPU-minutes."]}}